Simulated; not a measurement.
{"formula": "InGaO3", "space_group": "P6_3/mmc", "property": "relaxed structure and ground state", "method": {"name": "MS2", "program": "VASP 6.6.1", "in_general": "The crystal is relaxed with density functional theory in VASP, a plane-wave PAW code, using MS2, a meta-GGA functional, with spin. DFT starts from a learned potential's guess (PET-MAD or PET-OMat) where that lies near the starting structure, and from the starting structure too where the guess goes far. A few collinear magnetic orders are tried wherever a moment survives, and the relaxation keeps the starting symmetry unless such an order lowers it. All this is at 0 K, for perfectly ordered crystals, without zero-point energy, spin–orbit coupling, a Hubbard U or long-range dispersion forces. VASP gives the energies, forces and stresses, and our own optimiser moves the atoms and the cell, with the stress corrected for the finite cutoff. In our tests, runs on one structure settled in states up to 0.17 eV per atom apart, and volumes were up to 8% too small."}, "values": {"volume_Å3_per_atom": 11.56, "density_g_per_cm3": 6.68, "formation_energy_eV_per_atom": -1.785, "band_gap_eV": 1.75, "least_direct_gap_eV": 2.0, "magnetic_order": "none"}, "structure": {"cell": {"a": 3.329, "c": 12.047}, "sites": [["In", "2a", 0, 0, 0], ["Ga", "2c", "1/3", "2/3", 0.25], ["O", "2b", 0, 0, 0.25], ["O", "4f", "1/3", "2/3", 0.0873]], "relaxed_in": "MS2", "starting_structure": "a measured one from the Crystallography Open Database", "before_relaxation": {"space_group": "P6_3/mmc", "cell": {"a": 3.31, "c": 12.039}, "sites": [["In", "2a", 0, 0, 0], ["Ga", "2c", "1/3", "2/3", 0.25], ["O", "2b", 0, 0, 0.25], ["O", "4f", "1/3", "2/3", 0.0861]]}}, "measured": ["Measured at an unlisted temperature: a = 3.310 Å and c = 12.039 Å (Shannon and Prewitt, Journal of Inorganic and Nuclear Chemistry 30, 1389, 1968; COD 4031807). The relaxed volume is 1.2% larger. In the measured cell, the relaxed fractional coordinates put every atom within 0.02 Å of its measured place."], "notes_on_the_results": {"notes": ["Relaxed InGaO₃: space group P6_3/mmc, 10 atoms in the primitive cell, 11.56 Å³ per atom, 6.68 g/cm³", "Neighbours: In has 6 O at 2.19 Å [InO₆ octahedron, angles 81 to 99°]. Ga has 5 O (3 at 1.92 and 2 at 1.96 Å) [GaO₅ trigonal bipyramid]. O1 has 3 Ga at 1.92 Å. O2 has 1 Ga at 1.96 Å and 3 In at 2.19 Å. The shortest In–In distance is 3.33 Å, Ga–Ga 3.33 Å and In–Ga 3.57 Å.", "Formation energy: −1.785 eV per atom, from tetragonal In (space group I4/mmm), α-Ga (space group Cmce) and O₂ molecules.", "Magnetism: no moments survive from a start with parallel spins.", "Band gap (MS2): 1.75 eV, indirect, from a point near k = (0.25, 0, 0) to Γ. The least direct gap is 2.00 eV, at Γ. Here k is in the reciprocal axes of the conventional cell."]}, "run_times": {"this_calculation": ["VASP, MS2 single point, 2 runs (10 atoms): 4.1 min (243 k-points) and 5.8 min (72 k-points, spin-polarised, light settings) on 4 vCPUs (AMD EPYC).", "The learned potential PET-OMat, finite-difference Hessian to precondition DFT's relaxation (10 atoms): 9 s on 4 vCPUs (Intel Xeon).", "VASP, MS2 relaxation (10 atoms, 72 k-points, 3 steps): 9.2 min on 16 vCPUs (AMD EPYC).", "VASP, MS2 single point with band energies (10 atoms, 98 k-points, bands at 89 k-points): 13 min on 4 vCPUs (AMD EPYC).", "Together these used 4.0 vCPU-hours."]}}